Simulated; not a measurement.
{"formula": "BiFeO3", "space_group": "R3c", "property": "the elastic constants, and the bulk, shear and Young's moduli", "method": {"name": "small strains, starting from the crystal as relaxed in optB86b-vdW", "program": "VASP 6.6.1", "run_in": "optB86b-vdW", "as_run": ["VASP strained the relaxed crystal, in optB86b-vdW."], "by_quantity": ["bulk modulus: optB86b-vdW, Hill's mean"], "in_general": "The cell is strained slightly along each independent direction, its atoms are relaxed, and the elastic constants are read from the stresses, in the ground state's own method and magnetic order. The moduli are Hill's means for a dense polycrystal at 0 K. They say how a perfect crystal gives at first, and nothing of when it yields or breaks. Our DFT code, VASP or ABINIT gives the forces and stresses, and our own scripts fit the constants to them. Outside our DFT code they also relax the atoms, and they correct VASP's stress for its cutoff."}, "notes": ["VASP strained the relaxed crystal, in optB86b-vdW."], "caution": "Some of these results are doubtful; see the notes after them.", "structure": {"cell": {"a": 5.581, "c": 13.728}, "sites": [["Bi", "6a", 0, 0, 0], ["Fe", "6a", 0, 0, 0.2273], ["O", "18b", 0.1018, 0.3502, 0.2906]], "relaxed_in": "optB86b-vdW", "starting_structure": "a measured one from the Crystallography Open Database"}, "values": {"bulk_modulus_in_GPa": 115, "shear_modulus_in_GPa": 39, "Young's_modulus_in_GPa": 104}, "notes_on_the_results": {"notes": ["Elastic constants in GPa (atoms relaxed under strains of about 1%, x along a and y in the plane of a and b, averaged over magnetic domains): C₁₁ = 220, C₁₂ = 130, C₁₃ = 59.7, C₃₃ = 145, C₄₄ = 36.9, C₁₄ = 22.6.", "A polycrystal, by Hill's mean: bulk modulus 115 GPa, shear modulus 38.6 GPa, Young's modulus 104 GPa, Poisson's ratio 0.35. The crystal is so anisotropic that the mean is only a rough guide, since Reuss's and Voigt's bounds put the shear modulus between 31.2 and 46.0 GPa."]}, "run_times": {"this_calculation": ["The learned potential PET-OMat, finite-difference Hessian to precondition DFT's relaxation, 9 runs (10 atoms): 12 to 14 s each on 4 vCPUs (AMD EPYC), summing to 2.0 min.", "VASP, optB86b-vdW relaxation in a fixed cell for the elastic constants, 9 runs (10 atoms, 432 k-points, spin-polarised): from 10 min (2 steps) to 30 min (4 steps) on 16 vCPUs, summing to 2.8 h.", "Together these used 45 vCPU-hours."]}}